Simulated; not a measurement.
{"formula": "RbPb2BiCl8", "space_group": "P2/m", "property": "relaxed structure and formation energy", "method": {"name": "r²SCAN+rVV10", "program": "dft"}, "notes": ["A learned potential took the relaxation's first steps, and DFT finished it. No distortion of lower symmetry was looked for, except any that an order of spins or orbitals brings, so the crystal may be unstable against one.", "The values with spin–orbit coupling rest on a further run, with no atom moved. All the others leave it out. In our tests on four compounds of Pb, formation energies lay 0.12 eV per atom below measured enthalpies on average without the coupling, and 0.03 below with it.", "The hull is built from a list of measured and predicted phases of these elements, in the same method. Most of those were relaxed by a learned potential and then loosely by DFT, which in a few left the potential's cell as it was.", "Without spin–orbit coupling, which lowers free atoms of Tl, Pb, Bi and Po, the cohesive energy is too high.", "A label such as Cl1 counts that element's sites, in the structure's order.", "The formation energy is relative to bcc Rb, fcc Pb, rhombohedral Bi and Cl₂ molecules.", "Our list of phases has no other structure of this formula, so none was compared.", "Without spin–orbit coupling, the gap in r²SCAN+rVV10 of a compound of Pb, Bi or Po can be far wider than the real one, as it is in PbTe and Bi₂Te₃.", "With spin–orbit coupling a gap in r²SCAN+rVV10 is usually too narrow, so it needn't be nearer the real one than the gap without."], "structure": {"cell": {"a": 6.619, "b": 8.913, "c": 6.577, "beta": 90.41}, "sites": [["Rb", "1a", 0, 0, 0], ["Pb", "2l", 0.5, 0.2485, 0.5], ["Bi", "1b", 0, 0.5, 0], ["Cl", "2m", 0.2596, 0, 0.6021], ["Cl", "2n", 0.231, 0.5, 0.6549], ["Cl", "4o", 0.2548, 0.2844, 0.1387]], "relaxed_in": "r²SCAN+rVV10", "before_relaxation": {"source": "a calculated one from the Alexandria database", "space_group": "P2/m", "cell": {"a": 6.678, "b": 9.033, "c": 6.921, "beta": 90.87}, "sites": [["Rb", "1a", 0, 0, 0], ["Pb", "2l", 0.5, 0.2488, 0.5], ["Bi", "1b", 0, 0.5, 0], ["Cl", "2m", 0.2777, 0, 0.6259], ["Cl", "2n", 0.2464, 0.5, 0.6813], ["Cl", "4o", 0.2382, 0.2854, 0.1612]]}}, "values": {"formation_energy_eV_per_atom": -1.477, "energy_above_hull_meV_per_atom": 77, "cohesive_energy_eV_per_atom": 3.15, "band_gap_eV": 3.19, "gap_is_direct": false, "least_direct_gap_eV": 3.5, "density_g_per_cm3": 4.25, "volume_Å3_per_atom": 32.33, "magnetic_order": "none", "formation_energy_with_spin_orbit_eV_per_atom": -1.387, "band_gap_with_spin_orbit_eV": 2.27, "least_direct_gap_with_spin_orbit_eV": 2.55, "dimensions_of_bonding": 3, "is_polar": false, "nearest_neighbours_Å": {"Bi–Cl": 2.71, "Pb–Cl": 2.81, "Rb–Cl": 3.14}, "neighbours": {"Rb": "6 Cl (2 at 3.14 and 4 at 3.17 Å) [RbCl₆ octahedron, angles 74 to 106°]", "Pb": "6 Cl (2 at 2.81, 2 at 2.89 and 2 at 3.04 Å) [PbCl₆ octahedron, angles 76 to 102°]", "Bi": "6 Cl (4 at 2.71 and 2 at 2.75 Å) [BiCl₆ octahedron, angles 86 to 94°]", "Cl1": "2 Pb at 2.81 Å (104° apart) and 1 Rb at 3.14 Å", "Cl2": "1 Bi at 2.75 Å and 2 Pb at 3.04 Å", "Cl3": "1 Bi at 2.71 Å, 1 Pb at 2.89 Å and 1 Rb at 3.17 Å"}, "lowest_mixture_of_other_formulas": [{"formula": "PbCl2", "space_group": "Pnma", "share_of_atoms": 0.5, "formation_energy_eV_per_atom": -1.464, "structure_is_from": "the Materials Project"}, {"formula": "RbBi2Cl7", "space_group": "P-1", "share_of_atoms": 0.278, "formation_energy_eV_per_atom": -1.485, "structure_is_by_analogy": true}, {"formula": "Rb2BiCl5", "space_group": "Pnma", "share_of_atoms": 0.222, "formation_energy_eV_per_atom": -1.843, "structure_is_from": "Alexandria"}], "energy_above_that_mixture_meV_per_atom": 77}, "notes_on_the_results": {"notes": ["Through its 6 Cl, Pb shares edges with 2 Pb, and corners with 4 Bi. Through its 6 Cl, Bi shares corners with 8 Pb. That count leaves out Rb.", "No moments survive from a start with parallel spins.", "The band gap is indirect, from the zone-boundary point k = (0, 0.5, 0) to the zone-boundary point k = (0, 0, 0.5). The least direct gap lies at the zone-boundary point k = (0.5, 0, 0). Here k is in the reciprocal axes of the conventional cell."], "on_the_method": {"known_error": "On compounds with a large volume per atom in our tests, it missed measured formation enthalpies by 0.06 eV per atom and volumes by 1.7% on average. Its competing phases and elements may have used any of our builds. Put on one zero, their energies agreed within 0.13 meV per atom in nine of ten, but about one magnetic run in fifty ended in another state."}}, "run_times": {"relaxation_and_ground_state": ["The learned potential PET-MAD, first guess at the structure, which DFT may not use (12 atoms): 29 s on 4 vCPUs (AMD EPYC).", "r²SCAN+rVV10 single point, 2 runs (12 atoms): 13 s (3×3×3 k-mesh) and 28 s (24 k-points, spin-polarised) on 4 vCPUs (Intel Xeon).", "r²SCAN+rVV10 single point (12 atoms, 96 k-points): 4 s on 16 vCPUs (AMD EPYC).", "r²SCAN+rVV10 relaxation (12 atoms, 24 k-points, 6 steps): 10 s on 16 vCPUs (Intel Xeon).", "r²SCAN+rVV10 single point with band energies, 2 runs (12 atoms, 24 k-points): 13 s (bands at 59 k-points) and 17 s (bands at 89 k-points) on 16 vCPUs (Intel Xeon).", "r²SCAN+rVV10 single point with band energies (12 atoms, 24 k-points, bands at 15 k-points): 22 s on 4 vCPUs (Intel Xeon).", "r²SCAN+rVV10+SOC single point with band energies, 2 runs (12 atoms, 3×3×3 k-mesh): 13 s (bands at 14 k-points) and 15 s (with a search for the band edges over many further k-points) on 16 vCPUs (Intel Xeon).", "Together these used 25 vCPU-minutes."]}}